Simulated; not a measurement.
{"material": "SrSnO₃/KNb₀.₅Sb₀.₅O₃ on SrSnO₃(001)", "family": "junctions of perovskite oxides", "design": {"substrate": "SrSnO3", "face": "001", "first": "SrSnO3", "second": "KNb0.5Sb0.5O3"}, "junction": "SrSnO₃/KNb₀.₅Sb₀.₅O₃ on SrSnO₃(001)", "structure": "perovskite", "substrate": "SrSnO₃", "face": "(001)", "method": {"program": "dft", "version": "0.2.0 for most permittivities and relaxations of superlattices", "settings": "PAW at 520 eV. Each layer is relaxed in r²SCAN as a strained bulk crystal. Its band edges are those of a dielectric-dependent hybrid, which is PBE0 with its share of exact exchange set once to the inverse of the layer's electronic permittivity in r²SCAN. r²SCAN adds the shifts from a finer k-mesh and from spin–orbit coupling. The potentials at the atoms of an r²SCAN superlattice line up the two layers, whose middles are held while the interfaces relax, and the barriers are the mean of its two interfaces'."}, "check_against_measurements": {"summary": "The barrier for holes was compared with five measured junctions (Schafranek et al., 2011; Treske et al., 2015; Baniecki et al., 2017; Kim et al., 2019; Hoffmann et al., 2026), which are too few for a verdict. Two of the five are photoemission values that their authors think 0.3 and 0.4 eV too small, and two more junctions were left out since laboratories disagree. Its mean error was 0.58 eV in a value, more than the measured values' mean size of 0.34 eV, and 0.43 eV in a change between two junctions, which beats predicting no change (0.73 eV) only through one of the five. Two barriers calculated as 1.1 eV were measured as 0.16 and 0.30 eV, and one calculated as −0.54 eV as 0.15 eV. HSE06, which hadn't been chosen beforehand, did better on the same five, with 0.37 eV in a value and 0.16 eV in a change. The barrier for electrons did worse than predicting no change, with a mean error of 1.2 eV on six junctions, whose values were derived from valence offsets and gaps, or from tunnelling fits that their authors call underestimates (Kim et al., 2017 and 2019; Cho et al., 2021). Alloys and the gaps are unchecked.", "properties": {"barrier for holes": {"bar": "missed, with too few cases, an error in a change of 0.43 eV, against a bar of 0.35 and 0.73 for predicting no change, and an error in a value of 0.58 eV, against a bar of 0.17", "least_change_taken_as_resolved": "0.75 eV"}}, "failed": {"barrier for electrons": "an error in a change of 0.83 eV, against a bar of 0.13 and 0.27 for predicting no change"}}, "warnings": "An alloy is one small ordered cell, the interfaces are undoped, and the atoms don't vibrate. Whether a layer could be grown, or would relax its strain, separate or take another structure, is untested. Each bulk layer keeps a centre of inversion, so a ferroelectric is calculated unpolarised. The superlattice's free planes can polarise. In five junctions with a titanate, barring their moves in the plane changed the r²SCAN line-up by up to 0.05 eV. Relaxed in the DFT code's r²SCAN, eleven alloys' lattice constants lay from 0.1% below to 0.8% above the interpolated ones, so an alloy's strains can be out by that much. Two B cations in equal amounts are in rock-salt order, whose gap may be far from a random alloy's. The layers share an AO plane at one interface and a BO₂ plane at the other, and the barriers are the mean of the two. Those planes leave no charge even where the cations' valences differ, so any electron gas is left out.", "definitions": "The barrier for electrons is the second layer's conduction edge less the first's, and that for holes is the first's valence edge less the second's. Of the four methods, the last is the result, and the only one that the check against measurements speaks of. The substrate only sets the lattice in the plane. Strain is positive under tension, against a lattice that in an alloy is interpolated linearly between calculated ones.", "barriers_from_the_first_layer_into_the_second_eV": {"r²SCAN": {"electrons": 0.115, "holes": -0.106}, "HSE06": {"electrons": 0.237, "holes": -0.141}, "dielectric-dependent hybrid": {"electrons": 0.165, "holes": -0.348}, "that hybrid with spin–orbit coupling": {"electrons": 0.165, "holes": -0.349}}, "calculated_alignment": "staggered (type II)", "layers": [{"material": "SrSnO₃", "is_an_ordered_model_of_an_alloy": false, "strains_along_the_cell_vectors_in_the_plane_percent": [0.0, 0.0], "principal_strains_in_the_plane_percent": [0.0, 0.0], "strain_along_the_growth_percent": -0.06, "mean_bonds_A": {"Sn–O": 2.06}, "mean_B_O_B_angles_degrees": {"in the plane": 158.3, "across the plane": 158.1}, "electronic_permittivity_r2scan": 3.98, "share_of_exact_exchange": 0.251, "orbitals_of_the_edges_r2scan": {"valence": {"O 2p": 0.992, "Sr 4p": 0.006}, "conduction": {"O 2s": 0.236, "O 2p": 0.208, "Sn 5s": 0.456, "Sr 4s": 0.007, "Sr 5s": 0.092}}, "gap_eV": {"r²SCAN": 2.631, "HSE06": 3.542, "dielectric-dependent hybrid": 4.276, "that hybrid with spin–orbit coupling": 4.281}, "structure_before_relaxing_A": {"symbols": ["O", "O", "O", "O", "O", "O", "O", "O", "O", "O", "O", "O", "Sn", "Sn", "Sn", "Sn", "Sr", "Sr", "Sr", "Sr"], "cell": [[5.723, 0.0, 0.0], [0.0, 5.723, 0.0], [0.0, 0.0, 8.094]], "positions": [[1.287675, 1.573825, -0.202339], [4.149175, 1.287675, 0.202339], [1.573825, 4.435325, -0.202339], [4.435325, 4.149175, 0.202339], [0.286166, 0.0, 2.0235], [2.575334, 2.8615, 2.0235], [1.287675, 1.573825, 4.249339], [4.149175, 1.287675, 3.844661], [1.573825, 4.435325, 4.249339], [4.435325, 4.149175, 3.844661], [-0.286166, 0.0, 6.0705], [3.147666, 2.8615, 6.0705], [0.0, 0.0, 0.0], [2.8615, 2.8615, 0.0], [0.0, 0.0, 4.047], [2.8615, 2.8615, 4.047], [2.8615, 0.0, 2.0235], [0.0, 2.8615, 2.0235], [2.8615, 0.0, 6.0705], [0.0, 2.8615, 6.0705]]}, "structure_after_relaxing_A": {"symbols": ["O", "O", "O", "O", "O", "O", "O", "O", "O", "O", "O", "O", "Sn", "Sn", "Sn", "Sn", "Sr", "Sr", "Sr", "Sr"], "cell": [[5.723, 0.0, 0.0], [0.0, 5.723, 0.0], [0.0, 0.0, 8.089537]], "positions": [[1.243903, 1.615774, 7.803698], [4.105403, 1.245726, 0.285839], [1.617597, 4.477274, 7.803698], [4.479097, 4.107226, 0.285839], [0.38416, 0.076092, 2.022384], [2.47734, 2.937592, 2.022384], [1.243903, 1.615774, 4.330608], [4.105403, 1.245726, 3.758929], [1.617597, 4.477274, 4.330608], [4.479097, 4.107226, 3.758929], [5.33884, -0.076092, 6.067153], [3.24566, 2.785408, 6.067153], [0.0, 0.0, -0.0], [2.8615, 2.8615, -0.0], [-0.0, 0.0, 4.044769], [2.8615, 2.8615, 4.044769], [2.892675, -0.151391, 2.022384], [-0.031175, 2.710109, 2.022384], [2.830325, 0.151391, 6.067153], [0.031175, 3.012891, 6.067153]]}}, {"material": "KNb₀.₅Sb₀.₅O₃", "is_an_ordered_model_of_an_alloy": true, "strains_along_the_cell_vectors_in_the_plane_percent": [1.67, 1.67], "principal_strains_in_the_plane_percent": [1.67, 1.67], "strain_along_the_growth_percent": -0.68, "mean_bonds_A": {"Nb–O": 2.006, "Sb–O": 2.009}, "mean_B_O_B_angles_degrees": {"in the plane": 180.0, "across the plane": 180.0}, "electronic_permittivity_r2scan": 4.57, "share_of_exact_exchange": 0.219, "orbitals_of_the_edges_r2scan": {"valence": {"O 2p": 1.0}, "conduction": {"O 2s": 0.203, "O 2p": 0.137, "Nb 5s": 0.008, "Nb 4d": 0.315, "Sb 5s": 0.334}}, "gap_eV": {"r²SCAN": 2.64, "HSE06": 3.639, "dielectric-dependent hybrid": 4.094, "that hybrid with spin–orbit coupling": 4.097}, "structure_before_relaxing_A": {"symbols": ["O", "O", "O", "O", "O", "O", "O", "O", "O", "O", "O", "O", "Nb", "Sb", "Sb", "Nb", "K", "K", "K", "K"], "cell": [[5.723, 0.0, 0.0], [0.0, 5.723, 0.0], [0.0, 0.0, 7.881295]], "positions": [[1.287675, 1.573825, -0.197047], [4.149175, 1.287675, 0.197047], [1.573825, 4.435325, -0.197047], [4.435325, 4.149175, 0.197047], [0.286128, 0.0, 1.970324], [2.575372, 2.8615, 1.970324], [1.287675, 1.573825, 4.137695], [4.149175, 1.287675, 3.7436], [1.573825, 4.435325, 4.137695], [4.435325, 4.149175, 3.7436], [-0.286128, 0.0, 5.910971], [3.147628, 2.8615, 5.910971], [0.0, 0.0, 0.0], [2.8615, 2.8615, 0.0], [0.0, 0.0, 3.940647], [2.8615, 2.8615, 3.940647], [2.8615, 0.0, 1.970324], [0.0, 2.8615, 1.970324], [2.8615, 0.0, 5.910971], [0.0, 2.8615, 5.910971]]}, "structure_after_relaxing_A": {"symbols": ["O", "O", "O", "O", "O", "O", "O", "O", "O", "O", "O", "O", "Nb", "Sb", "Sb", "Nb", "K", "K", "K", "K"], "cell": [[5.723, 0.0, 0.0], [0.0, 5.723, 0.0], [-0.000457, 0.0, 7.905724]], "positions": [[1.429049, 1.429481, 7.905737], [4.293512, 1.429508, -8e-06], [1.429031, 4.293492, 7.905732], [4.293494, 4.293519, -1.3e-05], [-0.0001, 4e-06, 1.975737], [2.861371, 2.861504, 1.977125], [1.431783, 1.431992, 3.952854], [4.290777, 1.432019, 3.952875], [1.431766, 4.290981, 3.952849], [4.29076, 4.291008, 3.95287], [5.722643, -4e-06, 5.929987], [2.861172, 2.861496, 5.928599], [-0.0, -0.0, -0.0], [2.8615, 2.8615, -0.0], [-0.000229, -0.0, 3.952862], [2.861271, 2.8615, 3.952862], [2.861421, -4e-06, 1.976433], [-0.00015, 2.861496, 1.976429], [2.861122, 4e-06, 5.929291], [-0.000307, 2.861504, 5.929295]]}}], "superlattice": {"thicknesses_A": {"KNb₀.₅Sb₀.₅O₃": 21.7, "SrSnO₃": 26.3}, "atoms_held": [1, 3, 6, 8, 11, 14, 17, 20, 23, 26, 29, 31, 34, 36, 39, 42, 45, 48, 51, 53, 56, 59, 63, 66, 70, 73, 76, 79, 82, 85, 89, 92, 95, 98, 102, 105, 108, 111, 115, 118], "structure_before_relaxing_A": {"symbols": ["O", "O", "O", "O", "O", "O", "O", "O", "O", "O", "O", "O", "O", "O", "O", "O", "O", "O", "O", "O", "O", "O", "O", "O", "O", "O", "O", "O", "O", "O", "O", "O", "O", "Nb", "Nb", "Nb", "Sb", "Sb", "Sb", "Sb", "Sb", "Nb", "Nb", "Nb", "K", "K", "K", "K", "K", "K", "K", "K", "K", "K", "K", "O", "O", "O", "O", "O", "O", "O", "O", "O", "O", "O", "O", "O", "O", "O", "O", "O", "O", "O", "O", "O", "O", "O", "O", "O", "O", "O", "O", "O", "O", "O", "O", "O", "O", "O", "O", "O", "O", "O", "Sn", "Sn", "Sn", "Sn", "Sn", "Sn", "Sn", "Sn", "Sn", "Sn", "Sn", "Sn", "Sn", "Sr", "Sr", "Sr", "Sr", "Sr", "Sr", "Sr", "Sr", "Sr", "Sr", "Sr", "Sr", "Sr"], "cell": [[5.723, 0.0, 0.0], [0.0, 5.723, 0.0], [-0.001257, 0.0, 48.031736]], "positions": [[1.429506, 1.429481, 1.3e-05], [1.429049, 1.429481, 7.905737], [1.428592, 1.429481, 15.811461], [4.293055, 1.429508, 7.905716], [4.292598, 1.429508, 15.81144], [1.429488, 4.293492, 8e-06], [1.429031, 4.293492, 7.905732], [1.428574, 4.293492, 15.811456], [4.293037, 4.293519, 7.905711], [4.29258, 4.293519, 15.811435], [5.7229, 4e-06, 1.975737], [5.722443, 4e-06, 9.881461], [5.721986, 4e-06, 17.787185], [2.861371, 2.861504, 1.977125], [2.860914, 2.861504, 9.882849], [2.860457, 2.861504, 17.788573], [1.431783, 1.431992, 3.952854], [1.431326, 1.431992, 11.858578], [1.430869, 1.431992, 19.764302], [4.290777, 1.432019, 3.952875], [4.29032, 1.432019, 11.858599], [4.289863, 1.432019, 19.764323], [1.431766, 4.290981, 3.952849], [1.431309, 4.290981, 11.858573], [1.430852, 4.290981, 19.764297], [4.29076, 4.291008, 3.95287], [4.290303, 4.291008, 11.858594], [4.289846, 4.291008, 19.764318], [5.722643, 5.722996, 5.929987], [5.722186, 5.722996, 13.835711], [2.861172, 2.861496, 5.928599], [2.860715, 2.861496, 13.834323], [2.860258, 2.861496, 21.740047], [0.0, 0.0, -0.0], [5.722543, 0.0, 7.905724], [5.722086, 0.0, 15.811448], [2.861043, 2.8615, 7.905724], [2.860586, 2.8615, 15.811448], [5.722771, 0.0, 3.952862], [5.722314, 0.0, 11.858586], [5.721857, 0.0, 19.76431], [2.861271, 2.8615, 3.952862], [2.860814, 2.8615, 11.858586], [2.860357, 2.8615, 19.76431], [2.861421, 5.722996, 1.976433], [2.860964, 5.722996, 9.882157], [2.860507, 5.722996, 17.787881], [5.72285, 2.861496, 1.976429], [5.722393, 2.861496, 9.882153], [5.721936, 2.861496, 17.787877], [2.861122, 4e-06, 5.929291], [2.860665, 4e-06, 13.835015], [5.722693, 2.861504, 5.929295], [5.722236, 2.861504, 13.835019], [5.721779, 2.861504, 21.740743], [1.242646, 1.615774, 23.477286], [1.242646, 1.615774, 31.566823], [1.242646, 1.615774, 39.65636], [4.104146, 1.245726, 24.048964], [4.104146, 1.245726, 32.138501], [4.104146, 1.245726, 40.228038], [4.105403, 1.245726, 0.285839], [1.61634, 4.477274, 23.477286], [1.61634, 4.477274, 31.566823], [1.61634, 4.477274, 39.65636], [4.47784, 4.107226, 24.048964], [4.47784, 4.107226, 32.138501], [4.47784, 4.107226, 40.228038], [4.479097, 4.107226, 0.285839], [0.382903, 0.076092, 25.785509], [0.382903, 0.076092, 33.875046], [0.382903, 0.076092, 41.964583], [2.476083, 2.937592, 25.785509], [2.476083, 2.937592, 33.875046], [2.476083, 2.937592, 41.964583], [1.242646, 1.615774, 28.093733], [1.242646, 1.615774, 36.18327], [1.242646, 1.615774, 44.272807], [4.104146, 1.245726, 27.522054], [4.104146, 1.245726, 35.611591], [4.104146, 1.245726, 43.701128], [1.61634, 4.477274, 28.093733], [1.61634, 4.477274, 36.18327], [1.61634, 4.477274, 44.272807], [4.47784, 4.107226, 27.522054], [4.47784, 4.107226, 35.611591], [4.47784, 4.107226, 43.701128], [5.337583, 5.646908, 21.740741], [5.337583, 5.646908, 29.830278], [5.337583, 5.646908, 37.919815], [5.337583, 5.646908, 46.009352], [3.244403, 2.785408, 29.830278], [3.244403, 2.785408, 37.919815], [3.244403, 2.785408, 46.009352], [5.721743, -0.0, 23.763125], [5.721743, -0.0, 31.852662], [5.721743, -0.0, 39.942199], [2.860243, 2.8615, 23.763125], [2.860243, 2.8615, 31.852662], [2.860243, 2.8615, 39.942199], [2.8615, 2.8615, -0.0], [5.721743, -0.0, 27.807894], [5.721743, -0.0, 35.897431], [5.721743, -0.0, 43.986968], [2.860243, 2.8615, 27.807894], [2.860243, 2.8615, 35.897431], [2.860243, 2.8615, 43.986968], [2.891418, 5.571609, 25.785509], [2.891418, 5.571609, 33.875046], [2.891418, 5.571609, 41.964583], [5.690568, 2.710109, 25.785509], [5.690568, 2.710109, 33.875046], [5.690568, 2.710109, 41.964583], [2.829068, 0.151391, 21.740741], [2.829068, 0.151391, 29.830278], [2.829068, 0.151391, 37.919815], [2.829068, 0.151391, 46.009352], [0.029918, 3.012891, 29.830278], [0.029918, 3.012891, 37.919815], [0.029918, 3.012891, 46.009352]]}, "structure_after_relaxing_A": {"symbols": ["O", "O", "O", "O", "O", "O", "O", "O", "O", "O", "O", "O", "O", "O", "O", "O", "O", "O", "O", "O", "O", "O", "O", "O", "O", "O", "O", "O", "O", "O", "O", "O", "O", "Nb", "Nb", "Nb", "Sb", "Sb", "Sb", "Sb", "Sb", "Nb", "Nb", "Nb", "K", "K", "K", "K", "K", "K", "K", "K", "K", "K", "K", "O", "O", "O", "O", "O", "O", "O", "O", "O", "O", "O", "O", "O", "O", "O", "O", "O", "O", "O", "O", "O", "O", "O", "O", "O", "O", "O", "O", "O", "O", "O", "O", "O", "O", "O", "O", "O", "O", "O", "Sn", "Sn", "Sn", "Sn", "Sn", "Sn", "Sn", "Sn", "Sn", "Sn", "Sn", "Sn", "Sn", "Sr", "Sr", "Sr", "Sr", "Sr", "Sr", "Sr", "Sr", "Sr", "Sr", "Sr", "Sr", "Sr"], "cell": [[5.723, 0.0, 0.0], [0.0, 5.723, 0.0], [-0.001257, 0.0, 48.031736]], "positions": [[1.40223, 1.409312, -0.229612], [1.429049, 1.429481, 7.905737], [1.422344, 1.428293, 15.796588], [4.293055, 1.429508, 7.905716], [4.292352, 1.429144, 15.820188], [1.406712, 4.334933, -0.238734], [1.429031, 4.293492, 7.905732], [1.422789, 4.296402, 15.796572], [4.293037, 4.293519, 7.905711], [4.291967, 4.295505, 15.820622], [5.800125, 0.001589, 1.96273], [5.722443, 4e-06, 9.881461], [5.759314, -0.000842, 17.794444], [2.796271, 2.866789, 2.013665], [2.860914, 2.861504, 9.882849], [2.809754, 2.861935, 17.775114], [1.429567, 1.430854, 3.973832], [1.431326, 1.431992, 11.858578], [1.448478, 1.399086, 19.860665], [4.298521, 1.430126, 3.928167], [4.29032, 1.432019, 11.858599], [4.266999, 1.419762, 19.708018], [1.430063, 4.298925, 3.975677], [1.431309, 4.290981, 11.858573], [1.447206, 4.321782, 19.852969], [4.29825, 4.299411, 3.929912], [4.290303, 4.291008, 11.858594], [4.260768, 4.312348, 19.705909], [5.713235, 5.724927, 5.934486], [5.722186, 5.722996, 13.835711], [2.871883, 2.86269, 5.935233], [2.860715, 2.861496, 13.834323], [2.998792, 2.845749, 21.682561], [-0.035741, 0.017973, -0.003738], [5.722543, 0.0, 7.905724], [5.727127, 0.000838, 15.802665], [2.861043, 2.8615, 7.905724], [2.858644, 2.86262, 15.807878], [5.724071, 0.003544, 3.958479], [5.722314, 0.0, 11.858586], [5.718738, 0.008732, 19.761734], [2.849406, 2.865528, 3.944839], [2.860814, 2.8615, 11.858586], [2.890702, 2.879807, 19.770487], [2.859224, 5.730223, 1.987892], [2.860964, 5.722996, 9.882157], [2.853781, 5.730361, 17.762114], [5.716783, 2.870529, 1.989071], [5.722393, 2.861496, 9.882153], [5.729304, 2.862854, 17.780665], [2.864127, 0.00193, 5.932064], [2.860665, 4e-06, 13.835015], [5.718062, 2.86289, 5.931989], [5.722236, 2.861504, 13.835019], [5.733681, 2.883072, 21.782365], [1.356759, 1.510544, 23.58687], [1.242646, 1.615774, 31.566823], [1.239217, 1.617436, 39.664851], [4.157118, 1.26059, 23.94448], [4.104146, 1.245726, 32.138501], [4.101245, 1.241119, 40.228773], [4.333118, 1.416449, 0.003515], [1.649754, 4.472824, 23.567372], [1.61634, 4.477274, 31.566823], [1.619302, 4.478407, 39.662584], [4.436501, 4.153148, 24.013105], [4.47784, 4.107226, 32.138501], [4.479895, 4.102435, 40.228009], [4.32118, 4.334331, -0.00646], [0.345849, 0.05697, 25.797009], [0.382903, 0.076092, 33.875046], [0.365106, 0.064854, 41.956824], [2.519231, 2.918302, 25.798545], [2.476083, 2.937592, 33.875046], [2.494728, 2.932467, 41.960413], [1.241408, 1.620919, 28.084699], [1.242646, 1.615774, 36.18327], [1.204776, 1.638334, 44.226309], [4.099679, 1.234558, 27.534474], [4.104146, 1.245726, 35.611591], [4.07831, 1.205691, 43.753816], [1.628511, 4.482754, 28.088206], [1.61634, 4.477274, 36.18327], [1.644825, 4.499664, 44.236341], [4.500077, 4.087891, 27.540074], [4.47784, 4.107226, 35.611591], [4.502206, 4.072455, 43.763485], [5.489052, 5.706379, 21.695457], [5.341443, 5.647092, 29.835114], [5.337583, 5.646908, 37.919815], [5.478697, 5.702225, 46.01928], [3.244939, 2.783112, 29.836658], [3.244403, 2.785408, 37.919815], [3.146937, 2.808594, 45.994765], [5.759008, -0.025486, 23.769331], [5.721743, 0.0, 31.852662], [5.718613, -0.002354, 39.935743], [2.861793, 2.849904, 23.780847], [2.860243, 2.8615, 31.852662], [2.862753, 2.859439, 39.936604], [2.855592, 2.878695, -0.011854], [5.721412, -0.001737, 27.813421], [5.721743, 0.0, 35.897431], [5.733434, -0.014099, 43.973927], [2.870889, 2.8633, 27.815337], [2.860243, 2.8615, 35.897431], [2.84508, 2.846115, 43.97912], [2.885067, 5.60202, 25.756402], [2.891418, 5.571609, 33.875046], [2.886159, 5.566523, 41.964542], [5.708739, 2.721293, 25.767452], [5.690568, 2.710109, 33.875046], [5.6937, 2.705959, 41.96692], [2.864477, 0.06698, 21.796257], [2.830874, 0.152667, 29.824761], [2.829068, 0.151391, 37.919815], [2.862206, 0.06968, 46.035426], [0.032565, 3.012556, 29.8224], [0.029918, 3.012891, 37.919815], [-0.011015, 2.927758, 46.036627]]}}, "run_times": ["r²SCAN relaxation of a strained layer in the DFT code, 4 runs (20 atoms): 24 to 47 s each on 16 vCPUs (AMD EPYC, Intel Xeon).", "r²SCAN bands and permittivity of a strained layer in the DFT code (20 atoms): 63 s on 16 vCPUs (AMD EPYC).", "r²SCAN, HSE06, dielectric-dependent hybrid and spin–orbit levels of a strained layer in the DFT code, 2 runs (20 atoms): 173 to 184 s each on 16 vCPUs (Intel Xeon).", "r²SCAN bands and permittivity of a strained layer in the DFT code (20 atoms): 365 s on 16 vCPUs (Intel Xeon).", "r²SCAN relaxation of the superlattice (120 atoms): 220 s on 16 vCPUs (Intel Xeon)."]}